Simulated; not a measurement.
{"formula": "C10H14N2O8P2Zn2", "space_group": "P2_1/c", "property": "refractive index and optical absorption", "method": {"name": "r²SCAN+rVV10 by independent particles, moved to HSE06's gap, without excitons, local fields, phonons or spin–orbit coupling", "program": "dft", "known_error": "In our tests on 54 crystals with direct gaps over 1.2 eV, it missed the refractive index measured below the gap by 3% on average, while Abbe numbers were about a quarter too high, and absorption near the edge was often only half the measured."}, "notes": ["Local fields would lower the index and the absorption most for light polarised perpendicular to its layers. In our tests on four layered semiconductors, that index less the one within the layers was 0.2 to 0.6 too high, so a large birefringence may be half the real one, and a small one many times too small or of the wrong sign.", "Coordinates of k are in the reciprocal axes of the conventional cell.", "The remaining notes are on the crystal's structure and ground state.", "The gap in r²SCAN+rVV10 is typically 20 to 30% too narrow, by our tests."], "caution": "Some of these results are doubtful; see the notes after them.", "values": {"refractive_index_at_long_wavelengths": 1.69, "electronic_permittivity": 2.86, "refractive_index_at_589_nm": 1.73, "refractive_index_at_589_nm_by_polarisation": {"at 11° from a": 1.64, "along b": 1.69, "at 23° from c": 1.85}, "birefringence_at_long_wavelengths": 0.183, "birefringence_at_589_nm": 0.211, "abbe_number": 26, "onset_of_direct_absorption_at_1_per_μm_eV": 4.21, "onset_above_band_gap_eV": 0.01, "onset_of_direct_absorption_at_10_per_μm_eV": 4.6, "direct_absorption_at_589_nm_per_μm": 0, "efficiency_of_an_ideal_solar_cell_0.5_μm_thick_by_direct_absorption_percent": 0.0}, "structure": {"cell": {"a": 11.209, "b": 5.072, "c": 16.4, "beta": 123.74}, "sites": [["N", "4e", 0.1903, 0.2025, 0.2478], ["H", "4e", 0.0542, 0.2454, 0.901], ["H", "4e", 0.0893, 0.5985, 0.7713], ["H", "4e", 0.1579, 0.1409, 0.5385], ["H", "4e", 0.2618, 0.6719, 0.5315], ["H", "4e", 0.2835, 0.0086, 0.7112], ["H", "4e", 0.4763, 0.5721, 0.7405], ["H", "4e", 0.4717, 0.6388, 0.8285], ["Zn", "4e", 0.3275, 0.2209, 0.8915], ["C", "4e", 0.0201, 0.5832, 0.6197], ["C", "4e", 0.0388, 0.0435, 0.0517], ["C", "4e", 0.0979, 0.0002, 0.2161], ["C", "4e", 0.1348, 0.255, 0.0857], ["C", "4e", 0.2077, 0.1713, 0.6832], ["P", "4e", 0.339, 0.6984, 0.9991], ["O", "4e", 0.2677, 0.072, 0.4623], ["O", "4e", 0.3251, 0.6459, 0.4148], ["O", "4e", 0.4587, 0.7199, 0.7705], ["O", "4e", 0.4926, 0.6749, 0.0885]], "relaxed_in": "r²SCAN+rVV10", "starting_structure": "a measured one from the Crystallography Open Database"}, "ground_state": {"method": "r²SCAN+rVV10", "program": "dft", "energy_above_hull_meV_per_atom": 185, "magnetic_order": "none"}, "notes_on_the_results": {"notes": ["Every transition is moved up by 1.17 eV, which makes the least direct gap 4.21 eV, as in HSE06. That is also its band gap.", "The transition across r²SCAN+rVV10's least direct gap, at a point near k = (0, 0.4, 0), is forbidden or nearly so: its Kane energy 2|p|²/m is under 0.01 eV. The first transition at that point whose mean Kane energy is 1 eV or more lies 0.80 eV higher.", "Some polarisation reaches 1 per μm at 4.21 eV, but from 4.39 to 4.56 eV none does, and only at 4.59 eV do they all. The first polarisation lies perpendicular to the ab plane and the last at 47° from c, 14° apart. In between, the strongest absorption falls back to 0.10 per μm, at 4.53 eV.", "Up to 11 eV, the mean ε₂, smoothed by 0.1 eV, has peaks of 4.9 at 5.1 eV, 2.0 at 6.5 eV, 2.2 at 7.0 eV and 1.5 at 8.3 eV.", "A weaker band lies below the main absorption, and the onset at 1 per μm may be either's.", "The onsets share the error of HSE06's gap. In our tests on crystals other than halides to which it gave 4 to 6 eV, HSE06 missed 14 measured band gaps by 0.4 eV on average, nearly always too narrow, and 28 edges of absorption by as much, either way."]}, "run_times": {"this_property": ["HSE06 single point with band energies (76 atoms, 8 k-points, bands at 7 k-points): 43 s on 32 vCPUs (AMD EPYC).", "r²SCAN+rVV10 single point with independent-particle optics (76 atoms, 24 k-points, 12-point k-mesh for the optics, 332 bands, k·p interpolation between the k-points): 45 s on 16 vCPUs (AMD EPYC).", "r²SCAN+rVV10 single point with independent-particle optics (76 atoms, 24 k-points, 1 k-point for the optics, 107 empty bands): 62 s on 16 vCPUs (AMD EPYC).", "Together these used 51 vCPU-minutes."]}}